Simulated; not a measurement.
{"formula": "CdGa4P4S", "space_group": "R3m", "property": "Seebeck coefficient against doping and temperature", "of": {"carriers": "holes"}, "method": {"name": "Boltzmann equation at a constant relaxation time, on HSE06's bands with spin–orbit coupling, as our own script fitted them to its levels and r²SCAN's", "program": "The DFT code and BoltzTraP2 26.3.1", "known_error": "In our only tests with gaps over 1 eV in r²SCAN, on three oxides and TiCoSb, whose gaps reach 2.2 eV, it fell short of all 14 measured coefficients, typically by a third. Our checks add no k-points between the lines that a note describes, so a value can occasionally be off by several times what they show, above all where many bands cross near an edge, as in a supercell."}, "notes": ["Each mass is that of one parabolic band with as many holes and the same conductivity or Seebeck coefficient.", "The values without an axis are for grains of all orientations side by side.", "While one sign of carrier conducts, the coefficient depends on how the relaxation time changes with energy, and not on its length. The second set of values has scattering in proportion to the density of states, which in doped crystals missed measurements by more, nearly always falling short, and sometimes had the wrong sign.", "Doping only moves the Fermi level in the static crystal's bands, which is crude at 10²¹ per cm³. Phonon drag and polarons are left out, and whether the crystal can be so doped or so heated isn't calculated.", "The remaining notes are on the crystal's structure and ground state.", "The gap in r²SCAN is typically 20 to 30% too narrow, by our tests."], "caution": "Some of these results are doubtful; see the notes after them.", "structure": {"cell": {"a": 3.885, "c": 48.454}, "sites": [["Cd", "3a", 0, 0, 0], ["Ga", "3a", 0, 0, 0.1969], ["Ga", "3a", 0, 0, 0.4007], ["Ga", "3a", 0, 0, 0.5947], ["Ga", "3a", 0, 0, 0.7988], ["P", "3a", 0, 0, 0.0516], ["P", "3a", 0, 0, 0.2459], ["P", "3a", 0, 0, 0.4497], ["P", "3a", 0, 0, 0.8478], ["S", "3a", 0, 0, 0.6421]], "relaxed_in": "r²SCAN", "starting_structure": "a calculated one, made by putting other elements into a structure from the Materials Project or the Crystallography Open Database and relaxing it with the learned potential PET-OMat"}, "values": {"net_doping_per_cm3": [1e+18, 1e+19, 1e+20, 1e+21], "seebeck_coefficient_microvolt_per_K": {"300 K": [470, 280, 127, 39], "600 K": [580, 384, 198, 77], "900 K": [643, 446, 255, 110]}, "seebeck_coefficient_with_scattering_by_density_of_states_microvolt_per_K": {"300 K": [378, 195, 90, 13], "600 K": [509, 315, 147, 29], "900 K": [573, 376, 190, 50]}, "seebeck_coefficient_by_axis_microvolt_per_K": {"a": {"300 K": [471, 282, 127, 33], "600 K": [576, 379, 192, 67], "900 K": [632, 434, 242, 101]}, "c": {"300 K": [434, 245, 114, 62], "600 K": [682, 490, 335, 113], "900 K": [775, 577, 381, 144]}}, "conductivity_over_relaxation_time_1e18_per_ohm_m_s": {"300 K": [0.043, 0.41, 3.6, 32], "600 K": [0.037, 0.37, 3.5, 32], "900 K": [0.035, 0.35, 3.4, 31]}, "conductivity_over_relaxation_time_by_axis_1e18_per_ohm_m_s": {"a": {"300 K": [0.062, 0.59, 5.3, 38], "600 K": [0.053, 0.53, 5.0, 38], "900 K": [0.048, 0.48, 4.6, 37]}, "c": {"300 K": [0.0048, 0.044, 0.28, 21], "600 K": [0.0047, 0.047, 0.51, 20], "900 K": [0.0081, 0.082, 0.91, 19]}}, "fermi_level_below_the_valence_band_top_eV": {"300 K": [-0.07, -0.01, 0.08, 0.34], "600 K": [-0.21, -0.09, 0.05, 0.33], "900 K": [-0.37, -0.19, 0.0, 0.31]}, "conductivity_mass_in_electron_masses": {"300 K": [0.66, 0.69, 0.78, 0.88], "600 K": [0.77, 0.77, 0.8, 0.89], "900 K": [0.81, 0.81, 0.83, 0.9]}, "seebeck_mass_in_electron_masses": {"300 K": [0.83, 0.87, 1.0, 1.3], "600 K": [0.98, 0.99, 1.0, 1.3], "900 K": [1.1, 1.1, 1.1, 1.3]}, "highest_power_factor_over_relaxation_time_1e10_W_per_m_K2_s": {"300 K": 5.8, "600 K": 19, "900 K": 38}, "doping_at_that_power_factor_per_cm3": {"300 K": 1e+20, "600 K": 1e+21, "900 K": 1e+21}, "seebeck_coefficient_at_that_power_factor_microvolt_per_K": {"300 K": 122, "600 K": 77, "900 K": 110}, "with_a_coefficient_of_at_least_100_microvolt_per_K": {"highest_power_factor_over_relaxation_time_1e10_W_per_m_K2_s": {"600 K": 16}, "doping_at_that_power_factor_per_cm3": {"600 K": 5e+20}, "seebeck_coefficient_at_that_power_factor_microvolt_per_K": {"600 K": 101}}, "gap_of_these_bands_eV": 2.33}, "ground_state": {"method": "r²SCAN", "program": "dft", "energy_above_hull_meV_per_atom": 21, "magnetic_order": "none"}, "notes_on_the_results": {"notes": ["The bands are r²SCAN's, corrected by a fit to HSE06's own levels at 35 k-points. Near the edges the fit misses a point that is left out of it by about 5 meV, on average.", "The bands have a gap of 2.33 eV, against a gap of 1.88 eV in r²SCAN with spin–orbit coupling.", "The sums count the calculated bands' states within 1.2 eV of the band edges, with BoltzTraP2's limit on the Fermi function's argument (fd._FD_XMAX) set to 60. For the second set, our script finds the mean squared velocity at each energy in bins of 0.005 meV, on up to eight randomly shifted k-meshes.", "BoltzTraP2 interpolated the bands from 1,022 k-points that symmetry leaves distinct, and misses further points near the edges by about 1 meV. The crystal's lattice planes lie up to 16.2 Å apart, so each k-point near a band edge was put on a line of 16 across the zone, at right angles to those planes. As a check, the sums were repeated with lines of half as many, and with a Fourier series that is smoother from one line to the next, each time with other random shifts. That changes the given tables of Seebeck coefficients and conductivities by 3% or less, with a coefficient's size taken as at least 86 μV/K and at most 500.", "The highest power factor is sought among the dopings of 10¹⁷ to 10²¹ per cm³ that give the coefficient the carriers' own sign, and leave the Fermi level within 0.5 eV of the gap. At 600 and 900 K it is still rising at one of those limits. At 600 K its coefficient is under 100 μV/K in size, so the carriers' own conduction of heat would leave a poor thermoelectric."]}, "run_times": {"this_property": ["r²SCAN+SOC single point with band energies, 13 runs (10 atoms, 49 k-points): from 10 s (bands at 9 k-points) to 1.7 min (bands at 140 k-points) on 16 vCPUs, summing to 10 min.", "r²SCAN+SOC single point with band energies (10 atoms, 49 k-points, bands at 5 k-points): 20 s on 4 vCPUs (AMD EPYC).", "Gaussian-process model of a hybrid's correction to the bands, 3 runs: 1 to 2 s each on 4 vCPUs (AMD EPYC), summing to 5 s.", "HSE06+SOC single point with band energies, 2 runs (10 atoms, 25 k-points, light settings): 2.6 min (bands at 12 k-points) and 4.0 min (bands at 18 k-points) on 16 vCPUs (AMD EPYC).", "BoltzTraP2, band interpolation and Boltzmann transport, 3 runs (10 atoms, 30 bands): from 61 s (1,022 irreducible k-points) to 68 s (558 irreducible k-points) on 4 vCPUs (Intel Xeon), summing to 3.2 min.", "Together these used 4.7 vCPU-hours."]}}